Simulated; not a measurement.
{"step": "CH3N(CH2)CH2CH2N* → CH2N(CH2)CH2CH2N* + H*", "face": "CoSi₂(110)", "about": "Part of a network of reactions for the thermal atomic layer deposition of CoSi2 on itself. The slab was cut from the crystal at rev-vdW-DF2's lattice (a = 5.349 Å), and is 7.6 Å thick, with its lowest 60% of atoms held and Co and Si outermost. In rev-vdW-DF2 its surface energy is 16% above that of the lowest face that was tried, (111), at chemical potentials midway between those of the film's equilibria with its two neighbouring solids. In rev-vdW-DF2's tests of this slab with Cl, CO and an adatom, a finer k-mesh than the energies' moved an energy of adsorption by up to 0.03 eV (1.8%), a wider cell (where the site was the same) by 0.02 eV (1.3%), and more held layers by 0.03 eV (1.8%), where the percentages are of those energies' mean size.", "method": "Plane-wave PAW DFT in our DFT code. rev-vdW-DF2 made the structures and vibrations, from starts that learned potentials proposed, and r²SCAN+rVV10, optB88-vdW and RPBE are single points on those structures. optB88-vdW is close kin to rev-vdW-DF2, so their agreement shows little, and RPBE has no dispersion, so it binds large fragments too weakly. A star marks what is adsorbed. Each fragment is alone in its cell on a clean face, where a film that grows is crowded and rough. Energies are electronic, with no zero-point energy unless they say so. The slab is Co30Si60, with its lowest 54 atoms held, in a cell of 1.21 nm² by 25 Å, with a dipole correction. Its k-mesh is 2×2 shifted for structures and 3×3 shifted for energies, which are extrapolated from a Gaussian smearing of 0.2 eV. Each energy had a search for lower electronic states. rev-vdW-DF2's also tested for a magnet, and the other methods have spin only where it found one. Wavenumbers are with the slab held still, so by the reduced mass the stretch of a bond to one of its atoms is too low, by up to about half where that atom is much the lighter. Reactants and products are each at their lowest found, and apart, from runs that aren't among those timed here. Atoms count as bonded within 1.22 times the sum of their covalent radii plus 0.1 Å, and hollows of different stacking aren't told apart.", "search": "The learned potential PET-MAD began 18 scans and 40 guesses with the bonds half made, and refined the lowest, which it also tried at 24 other places. Another learned potential climbed from 32 copies of the lowest tops. DFT tried 4 of the lowest paths, and a lower one may exist. Moves between sites and conformers are taken to be faster than the step. One calculator jumped between all these structures, which is the likely cause of any warning on its trajectory's energy.", "known_errors": ["Against 15 barriers of small molecules on Ru, Rh, Ir and NiAl, derived from measurements (three are those of functionals that match molecular beams, one of them RPBE), the mean absolute error was 0.41 eV (46% of the mean size) in rev-vdW-DF2, 0.50 (55%) in r²SCAN+rVV10, 0.35 (39%) in optB88-vdW and 0.16 (18%) in RPBE. On average rev-vdW-DF2 put the 7 from the gas 0.56 eV (77%) too low, the 5 splittings on the surface 0.29 eV (31%) too low and the 3 recombinations 0.28 eV (22%) too high. In rev-vdW-DF2, 29 differences between them of over 0.2 eV (0.87 on average) were 58% off, and 86% had the right sign. So rev-vdW-DF2 missed our pass mark (0.2 eV and 25%, with differences under 50% off and 85% right in sign). RPBE met it. Trends between faces are barely tested. No measured case had a halogen, a precursor or a large ligand, or was on Mo or a silicide.", "A random 162 steps were searched again on PET-MAD alone, about three times as hard and from another seed. In rev-vdW-DF2 its top was over 0.1 eV lower (about 14% of a typical barrier) in 24, and that much higher in 11. Only 10 of the lower ones were converged saddles that lead to the products, and those were at most 0.5 eV lower.", "As a test of the program alone, VASP made r²SCAN+rVV10 single points on the same structures for 1099 steps of smaller fragments without spin. Its barriers differed from our DFT code's by a mean 0.004 eV (0.6% of their mean size), and by at most 0.03."], "outcome": "The top is a saddle that was converged on DFT's forces, with a negative curvature along its mode. DFT relaxations from its two sides gave the structures before and after it. Those could stop at 0.05 eV/Å, so either may be a shelf and no true minimum.", "top_above_the_reactants_eV": {"rev-vdW-DF2": 1.06, "r²SCAN+rVV10": 1.08, "optB88-vdW": 1.15, "RPBE": 1.27, "range": "0.21 eV, 18% of their mean size (0.09 eV without RPBE)"}, "reaction_energy_eV": {"rev-vdW-DF2": 0.31, "r²SCAN+rVV10": 0.19, "optB88-vdW": 0.39, "RPBE": 0.44, "range": "0.25 eV, 75% of their mean size (0.20 eV without RPBE)", "signs": "agree"}, "rates": {"about": "By transition-state theory, at kT/h over the highest in free energy of the top and the two sides, with no tunnelling, diffusion or count of equivalent paths. Where two fragments meet, a constant is per site, and is to be multiplied by both coverages. The adsorbate's atoms vibrate harmonically on a rigid slab, with imaginary modes and those under 50 cm⁻¹ raised to that, which understates the entropy of what is loosely bound.", "°C": [200, 300, 400], "forward": {"rev-vdW-DF2_zero_point_change_to_the_top_eV": -0.17, "rev-vdW-DF2_prefactor_over_the_top_at_300_°C_per_s": "2.7e+12", "log10_rate_constant_per_s": {"rev-vdW-DF2": [2.9, 4.6, 5.8], "r²SCAN+rVV10": [2.7, 4.5, 5.7], "optB88-vdW": [2.0, 3.9, 5.2], "RPBE": [0.7, 2.8, 4.3], "range": [2.2, 1.8, 1.5], "range_without_RPBE": [0.9, 0.7, 0.6]}}, "backward": {"rev-vdW-DF2_zero_point_change_to_the_top_eV": -0.05, "rev-vdW-DF2_prefactor_over_the_top_at_300_°C_per_s": "6.2e+12", "log10_rate_constant_per_s": {"rev-vdW-DF2": [5.2, 6.6, 7.5], "r²SCAN+rVV10": [3.8, 5.4, 6.5], "optB88-vdW": [5.1, 6.5, 7.5], "RPBE": [4.4, 5.9, 6.9], "range": [1.4, 1.2, 1.0], "range_without_RPBE": [1.4, 1.2, 1.0]}}}, "in_rev-vdW-DF2": {"apart": {"CH3N(CH2)CH2CH2N*": "C to 1 Si; N to 1 Co; N to 2 Si", "CH2N(CH2)CH2CH2N*": "C to 1 Co; N to 1 Co; C to 1 Si; N to 2 Si", "H*": "H to 1 Co and 1 Si"}, "along_the_path": {"before": {"eV_against_the_top_on_the_structures_mesh": -0.97, "parting_C5–H8_Å": 1.1, "bonded": "C to 1 Si; N to 1 Si; N to 2 Si"}, "top": {"eV_against_the_top_on_the_structures_mesh": 0.0, "parting_C5–H8_Å": 1.55, "bonded": "C to 1 Si; N to 1 Si; C to 1 Co; H to 1 Co; N to 2 Si"}, "after": {"eV_against_the_top_on_the_structures_mesh": -0.32, "parting_C5–H8_Å": 2.18, "bonded": "C to 1 Si; N to 1 Si; C to 1 Co and 1 Si; H to 1 Co and 1 Si; N to 2 Si"}}, "at_the_top": {"bonds_to_the_slab_Å": {"C1–Si(s)": [1.96], "N4–Si(s)": [1.96], "C5–Co(s)": [2.21], "H8–Co(s)": [1.55], "N15–Si(s)": [1.77, 1.77]}, "own_bonds_Å": {"C1–N4": 1.5, "N4–C5": 1.51, "N4–C9": 1.51, "C9–C12": 1.54, "C12–N15": 1.45}, "bader_charge_e": -2.4, "bader_charges_e": {"C1": -0.33, "N4": -1.14, "C5": 0.07, "C9": 0.26, "C12": 0.38, "N15": -1.81}, "work_function_eV": {"clean": 5.09, "with_it": 4.0}, "d_band_centre_of_the_bonded_atoms_when_clean_eV": -1.17, "largest_move_of_a_slab_atom_Å": 0.32, "wavenumbers_cm-1": "962i 127 183 190 259 282 334 372 385 426 479 494 575 602 632 664 741 768 868 890 933 991 1055 1115 1126 1143 1166 1225 1248 1273 1333 1337 1398 1402 1417 1430 1817 2880 2895 2934 2943 2947 2951 3006 3039", "structure_Å": "C1 0.00 0.00 1.68; H2 0.30 -1.05 1.84; H3 -0.65 0.29 2.51; N4 1.24 0.85 1.67; C5 2.47 0.06 2.06; H6 3.25 0.74 2.42; H7 2.20 -0.64 2.88; H8 2.54 -1.21 1.17; C9 1.11 2.10 2.51; H10 2.00 2.71 2.27; H11 1.18 1.78 3.56; C12 -0.16 2.97 2.37; H13 -1.05 2.38 2.65; H14 -0.03 3.74 3.15; N15 -0.41 3.58 1.07; Si(s) -0.94 0.00 -0.04; Si(s) 1.84 1.11 -0.18; Co(s) 3.48 -0.48 0.18; Si(s) -1.84 3.48 0.04; Si(s) 0.62 4.45 -0.08"}}, "run_times": ["a search for a fragment's poses with the learned potential PET-MAD (105 atoms): 941 s on 16 vCPUs (AMD EPYC).", "a search for a step's saddles with the learned potential PET-MAD (105 atoms): 549 s on 16 vCPUs (AMD EPYC).", "rev-vdW-DF2 search for a saddle and its ends in our DFT code, with the learned potential PET-MAD choosing the steps, 2 runs (105 atoms): 433 to 1,484 s each on 16 vCPUs (AMD EPYC, Intel Xeon).", "rev-vdW-DF2 relaxation of a slab in our DFT code (90 atoms): 25 s on 16 vCPUs (AMD EPYC).", "rev-vdW-DF2 single point on a slab in our DFT code, with a search for lower electronic states, 3 runs (90 to 105 atoms): 59 to 690 s each on 16 vCPUs (AMD EPYC, Intel Xeon).", "r²SCAN+rVV10 single point on a slab in our DFT code, with a search for lower electronic states, 2 runs (90 to 105 atoms): 132 to 168 s each on 16 vCPUs (AMD EPYC).", "optB88-vdW single point on a slab in our DFT code, with a search for lower electronic states, 2 runs (90 to 105 atoms): 59 to 154 s each on 16 vCPUs (AMD EPYC, Intel Xeon).", "RPBE single point on a slab in our DFT code, with a search for lower electronic states, 2 runs (90 to 105 atoms): 38 to 51 s each on 16 vCPUs (AMD EPYC).", "searches for saddles and their ends with a learned potential, and not DFT (105 atoms): 18 s on one shared H100.", "rev-vdW-DF2 force constants of an adsorbate by finite differences in our DFT code, 3 runs (105 atoms): 542 to 1,327 s each on 16 vCPUs (AMD EPYC, Intel Xeon)."]}